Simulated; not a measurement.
{"formula": "Li3Ca2TaS6", "space_group": "C2/m", "property": "relaxed structure and formation energy", "method": {"name": "r²SCAN", "program": "dft", "known_error": "On compounds other than oxides and halides in our tests, it missed measured formation enthalpies by 0.06 eV per atom and volumes by 1.6% on average. Its competing phases and elements may have used any of our builds. Put on one zero, their energies agreed within 0.13 meV per atom in nine of ten, but about one magnetic run in fifty ended in another state."}, "notes": ["A learned potential took the relaxation's first steps, and DFT finished it. No distortion of lower symmetry was looked for, except any that an order of spins or orbitals brings, so the crystal may be unstable against one.", "The values with spin–orbit coupling rest on a further run, with no atom moved. All the others leave it out.", "The hull is built from a list of measured and predicted phases of these elements, in the same method. Most of those were relaxed by a learned potential and then loosely by DFT, which in a few left the potential's cell as it was.", "In our tests the cohesive energies of 22 transition metals missed by 0.4 eV per atom on average, and a compound carries its elements' errors in proportion.", "A label such as Li1 counts that element's sites, in the structure's order.", "The formation energy is relative to bcc Li, fcc Ca, bcc Ta and orthorhombic S₈.", "Our list of phases has no other structure of this formula, so none was compared.", "The gap in r²SCAN is typically 20 to 30% too narrow, by our tests."], "values": {"formation_energy_eV_per_atom": -1.706, "energy_above_hull_meV_per_atom": 40, "cohesive_energy_eV_per_atom": 4.59, "band_gap_eV": 1.69, "gap_is_direct": false, "least_direct_gap_eV": 2.01, "density_g_per_cm3": 3.34, "volume_Å3_per_atom": 19.63, "magnetic_order": "none", "formation_energy_with_spin_orbit_eV_per_atom": -1.705, "band_gap_with_spin_orbit_eV": 1.63, "least_direct_gap_with_spin_orbit_eV": 1.89, "dimensions_of_bonding": 3, "is_polar": false, "nearest_neighbours_Å": {"Ta–S": 2.47, "Li–S": 2.49, "Ca–S": 2.77}, "neighbours": {"Li1": "6 S (4 at 2.65 and 2 at 2.86 Å) [LiS₆ octahedron, angles 82 to 98°]", "Li2": "6 S (2 at 2.49, 2 at 2.56 and 2 at 3.18 Å) [LiS₆ octahedron, uneven bonds, angles 78 to 97°]", "Ca": "6 S (2 at 2.77 and 4 at 2.78 Å) [CaS₆ octahedron, angles 79 to 96°]", "Ta": "6 S (2 at 2.47 and 4 at 2.48 Å) [TaS₆ octahedron]", "S1": "1 Ta at 2.47 Å, 3 Li (2 at 2.49 and 1 at 2.86 Å) and 2 Ca at 2.77 Å", "S2": "1 Ta at 2.48 Å, 3 Li (1 at 2.56, 1 at 2.65 and 1 at 3.18 Å) and 2 Ca at 2.78 Å"}, "shortest_distances_of_other_pairs_Å": {"Li–Li": 3.3, "Li–Ta": 3.61, "Li–Ca": 3.77, "Ca–Ca": 3.82, "Ca–Ta": 3.87}, "lowest_mixture_of_other_formulas": [{"formula": "Li3TaS4", "space_group": "I-43m", "share_of_atoms": 0.667, "formation_energy_eV_per_atom": -1.388, "structure_is_by_analogy": true}, {"formula": "CaS", "space_group": "Fm-3m", "share_of_atoms": 0.333, "formation_energy_eV_per_atom": -2.461, "structure_is_from": "the Materials Project"}], "energy_above_that_mixture_meV_per_atom": 40}, "structure": {"cell": {"a": 6.652, "b": 11.699, "c": 6.415, "beta": 109.27}, "sites": [["Li", "2a", 0, 0, 0], ["Li", "4g", 0, 0.3588, 0], ["Ca", "4h", 0, 0.1696, 0.5], ["Ta", "2d", 0, 0.5, 0.5], ["S", "4i", 0.2715, 0, 0.7357], ["S", "8j", 0.2261, 0.3522, 0.7452]], "relaxed_in": "r²SCAN", "before_relaxation": {"source": "a calculated one from the Alexandria database", "space_group": "C2/m", "cell": {"a": 6.67, "b": 11.749, "c": 6.426, "beta": 109.1}, "sites": [["Li", "2a", 0, 0, 0], ["Li", "4g", 0, 0.3597, 0], ["Ca", "4h", 0, 0.1698, 0.5], ["Ta", "2d", 0, 0.5, 0.5], ["S", "4i", 0.27, 0, 0.736], ["S", "8j", 0.2257, 0.3523, 0.7458]]}}, "notes_on_the_results": {"notes": ["Through its 6 S, each Li shares edges with 6 Li, 4 Ca and 2 Ta, and corners with 4 Ca and 2 Ta. Through its 6 S, Ca shares edges with 6 Li, 3 Ca and 3 Ta, and corners with 6 Li. Through its 6 S, Ta shares edges with 6 Li and 6 Ca, and corners with 6 Li.", "No moments survive from a start with parallel spins.", "The band gap is indirect, from Γ to the zone-boundary point k = (0.5, 0.5, −0.5). The least direct gap lies at Γ. Here k is in the reciprocal axes of the conventional cell."]}, "run_times": {"relaxation_and_ground_state": ["The learned potential PET-MAD, first guess at the structure, which DFT may not use (12 atoms): 18 s on 4 vCPUs (AMD EPYC).", "r²SCAN single point, 3 runs (12 atoms): from 6 s (3×3×3 k-mesh) to 32 s (192 k-points) on 4 vCPUs (Intel Xeon), summing to 60 s.", "r²SCAN relaxation (12 atoms, 36 k-points, 5 steps): 24 s on 4 vCPUs (Intel Xeon).", "r²SCAN single point with band energies (12 atoms, 36 k-points, bands at 95 k-points): 8 s on 16 vCPUs (Intel Xeon).", "r²SCAN single point with band energies, 2 runs (12 atoms, 36 k-points): 15 s (bands at 15 k-points) and 18 s (bands at 33 k-points) on 4 vCPUs (Intel Xeon).", "r²SCAN+SOC single point with band energies (12 atoms, 3×3×3 k-mesh, bands at 11 k-points): 14 s on 16 vCPUs (Intel Xeon).", "Together these used 15 vCPU-minutes."]}}